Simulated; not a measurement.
{"formula": "Fr6Be8O11", "space_group": "P-1", "property": "electric field gradients and quadrupole couplings", "method": {"name": "r²SCAN", "program": "dft", "known_error": "In our tests on 74 crystals, 83 quadrupole couplings of various elements lay typically 10% from the measured ones, and within 25% four times in five, though small ones can be far off."}, "notes": ["The gradients are for atoms at rest. Vzz is the tensor's principal value of largest size. A coupling is the size of eQVzz/h, for the isotope's tabulated quadrupole moment Q (Stone, IAEA, INDC(NDS)-0833, 2021). A site's number counts its element's sites in the structure's order.", "We haven't compared a gradient at Fr1, Fr2 and Fr3 with measurement, so the known error doesn't cover it.", "The values leave out spin–orbit coupling.", "The remaining notes are on the crystal's structure and ground state.", "Nearly all the compounds of Fr from which the hull is built are copies of like elements' compounds, so a missing competing phase is likelier than usual.", "The gap in r²SCAN is typically 20 to 30% too narrow, by our tests."], "caution": "Some of these results are doubtful; see the notes after them.", "structure": {"cell": {"a": 6.602, "b": 7.252, "c": 9.524, "alpha": 99.24, "beta": 104.83, "gamma": 93.15}, "sites": [["Fr", "2i", 0.0341, 0.7549, 0.4022], ["Fr", "2i", 0.2482, 0.3764, 0.0247], ["Fr", "2i", 0.2544, 0.8224, 0.8052], ["Be", "2i", 0.1734, 0.9706, 0.1415], ["Be", "2i", 0.4144, 0.1091, 0.4284], ["Be", "2i", 0.4892, 0.7871, 0.2666], ["Be", "2i", 0.4705, 0.4716, 0.5931], ["O", "1a", 0, 0, 0], ["O", "2i", 0.1963, 0.0828, 0.2981], ["O", "2i", 0.3245, 0.8141, 0.1259], ["O", "2i", 0.4172, 0.054, 0.5982], ["O", "2i", 0.4306, 0.4134, 0.7286], ["O", "2i", 0.4789, 0.6634, 0.5388]], "relaxed_in": "r²SCAN", "starting_structure": "a guess, made by putting other elements into another crystal's structure, with its cell estimated from like compounds, by learned potentials and a fit to DFT's volumes"}, "values": {"sites": {"Fr1": {"Vzz_1e21_V_per_m2": -45.7, "asymmetry": 0.36}, "Fr2": {"Vzz_1e21_V_per_m2": -40.0, "asymmetry": 0.47}, "Fr3": {"Vzz_1e21_V_per_m2": -39.1, "asymmetry": 0.87}, "Be1": {"Vzz_1e21_V_per_m2": 1.23, "asymmetry": 0.16, "isotope": "9Be", "quadrupole_coupling_size_MHz": 1.57, "highest_NQR_line_MHz": 0.791}, "Be2": {"Vzz_1e21_V_per_m2": -0.36, "asymmetry": 0.52, "isotope": "9Be", "quadrupole_coupling_size_MHz": 0.457, "highest_NQR_line_MHz": 0.239}, "Be3": {"Vzz_1e21_V_per_m2": 1.3, "asymmetry": 0.2, "isotope": "9Be", "quadrupole_coupling_size_MHz": 1.66, "highest_NQR_line_MHz": 0.837}, "Be4": {"Vzz_1e21_V_per_m2": 1.16, "asymmetry": 0.37, "isotope": "9Be", "quadrupole_coupling_size_MHz": 1.48, "highest_NQR_line_MHz": 0.758}, "O1": {"Vzz_1e21_V_per_m2": -5.26, "asymmetry": 0.53, "Vzz_axis": "at 89° to its shortest bond (to Be)", "isotope": "17O", "quadrupole_coupling_size_MHz": 3.26, "highest_NQR_line_MHz": 0.93}, "O2": {"Vzz_1e21_V_per_m2": -2.83, "asymmetry": 0.35, "Vzz_axis": "at 67° to its shortest bond (to Be)", "isotope": "17O", "quadrupole_coupling_size_MHz": 1.75, "highest_NQR_line_MHz": 0.513}, "O3": {"Vzz_1e21_V_per_m2": -3.46, "asymmetry": 0.86, "Vzz_axis": "at 55° to its shortest bond (to Be)", "isotope": "17O", "quadrupole_coupling_size_MHz": 2.14, "highest_NQR_line_MHz": 0.58}, "O4": {"Vzz_1e21_V_per_m2": 1.29, "asymmetry": 0.36, "Vzz_axis": "at 40° to its shortest bond (to Be)", "isotope": "17O", "quadrupole_coupling_size_MHz": 0.799, "highest_NQR_line_MHz": 0.234}, "O5": {"Vzz_1e21_V_per_m2": -2.99, "asymmetry": 0.37, "Vzz_axis": "at 68° to its shortest bond (to Be)", "isotope": "17O", "quadrupole_coupling_size_MHz": 1.85, "highest_NQR_line_MHz": 0.541}, "O6": {"Vzz_1e21_V_per_m2": 1.93, "asymmetry": 0.4, "Vzz_axis": "towards a neighbouring Be", "isotope": "17O", "quadrupole_coupling_size_MHz": 1.2, "highest_NQR_line_MHz": 0.348}}}, "ground_state": {"method": "r²SCAN", "program": "dft", "energy_above_hull_meV_per_atom": 34, "magnetic_order": "none"}, "notes_on_the_results": {"notes": ["By Löwdin's projections, O1's p orbital along the axis of Vzz holds 1.81 electrons, and the two across it 1.68 each on average; O3's p orbital along the axis of Vzz holds 1.79 electrons, and the two across it 1.68 each on average; O5's p orbital along the axis of Vzz holds 1.78 electrons, and the two across it 1.70 each on average. These counts move charge from anions to cations, so they compare only between sites with like neighbours, and to about 0.03 electron. In our tests an imbalance of under 0.2 electron followed the gradient poorly.", "Where the asymmetry is near 1, Vzz's sign and axis say little."]}, "run_times": {"this_property": ["r²SCAN single point with electric field gradients (25 atoms, 96 k-points): 30 s on 16 vCPUs (Intel Xeon).", "r²SCAN single point (25 atoms, 96 k-points): 17 s on 16 vCPUs (AMD EPYC).", "Together these used 13 vCPU-minutes."]}}